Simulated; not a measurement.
{"formula": "VCoGa5", "space_group": "P4/mmm", "property": "magnetic ground state among collinear orders", "method": {"name": "r²SCAN", "program": "dft", "known_error": "On metals of V to Ni other than oxides and halides in our tests, it told rightly whether a magnet has a net moment or is an antiferromagnet in 82 of 96, made strong magnets' net moments 14% too large on average, and gave moments to 13 of 22 that have no magnetic order. Its competing phases and elements may have used any of our builds. Put on one zero, their energies agreed within 0.13 meV per atom in nine of ten, but about one magnetic run in fifty ended in another state."}, "notes": ["The moments are spins alone, and a site's is that within a sphere whose radius is about 0.4 of its atom's shortest bond.", "r²SCAN puts the magnetic metals Cr, Fe and Co too low in energy beside many of their compounds, so one that has been made can seem unstable, most of all where that element is among its competing phases.", "Plain r²SCAN's moments in the antiferromagnetic metals that we tested were about right where the measured ones are large, but 1 to 2 μB too high where those are about 2 μB or less. Plain r²SCAN also gives moments, small or large, to many metals that have no magnetic order."], "caution": "Some of these results are doubtful; see the notes after them.", "values": {"magnetic_order": "antiferromagnetic", "kind_of_order_is_decided_in_this_method": true, "net_moment_μB_per_formula_unit": 0.0, "site_moments_μB": {"V": [1.85, -1.85]}, "list_of_orders": [{"order": "parallel spins", "energy_meV_per_magnetic_atom": 0}, {"order": "the ground state's order (spins opposed in none of the V–V pairs at 4.06 Å and all at 6.25 Å)", "energy_meV_per_magnetic_atom": 1.9}, {"order": "spins opposed in 1/4 of the V–V pairs at 4.06 Å and none at 6.25 Å", "energy_meV_per_magnetic_atom": 27}, {"order": "spins opposed in all of the V–V pairs at 4.06 Å and none at 6.25 Å", "energy_meV_per_magnetic_atom": 39}]}, "structure": {"cell": {"a": 4.062, "c": 6.241}, "sites": [["V", "1a", 0, 0, 0], ["Co", "1b", 0, 0, 0.5], ["Ga", "1c", 0.5, 0.5, 0], ["Ga", "4i", 0, 0.5, 0.2928]], "relaxed_in": "r²SCAN", "starting_structure": "a calculated one from the Alexandria database"}, "ground_state": {"method": "r²SCAN", "program": "dft", "energy_above_hull_meV_per_atom": 77}, "notes_on_the_results": {"notes": ["By their coarse meshes of k-points, the list's energies can be several meV off.", "Spins are parallel out to 5.74 Å, and opposed in all of the V–V pairs at 6.24 Å and in all at 7.45 Å. The spins form alternating (001) layers, 6.2 Å apart.", "This is the lowest state found from eight collinear starts. The list's distances and energies, per V, are from rougher runs with fewer k-points, on the structure relaxed from parallel spins. With the two compared states relaxed and with the full k-points, this state lies 4.9 meV per V below parallel spins. The list leaves out further states, from +71 up."]}}